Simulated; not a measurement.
{"what": "The passage of one Cu atom through monolayer 1T-PtSe₂ with two Se vacancies, one in each face and as close as they can be.", "series": ["Metals through monolayer 1T-PtSe₂ with two Se vacancies, one in each face and as close as they can be (the metal changes)", "Cu through openings in monolayer 1T-PtSe₂ (the opening changes)", "Cu through sheets with two chalcogen vacancies, one in each face and as close as they can be (the sheet changes)"], "method": "Plane-wave PAW DFT in our DFT code, with a smooth cutoff about 570 eV, Gaussian smearing of 0.01 eV, a dipole correction and a search for lower electronic states at each minimum and top. Structures, and every value that names no other method, are from r²SCAN+rVV10 on Γ alone, at its own lattice constant. The values of HSE06+rVV10, rev-vdW-DF2, RPBE are single points at those structures, and not their own minima or saddles. HSE06's rVV10 has our DFT code's own fitted damping. RPBE has no dispersion. Each value under energies includes the change that r²SCAN+rVV10 gave on a Γ-centred 3×3 k-mesh. The periodic cell is neutral, with one guest, and the sheet free-standing, with no substrate, metal film or field. Energies are static, with no zero-point or thermal terms, and with collinear spin and no spin–orbit coupling.", "search": "The learned potential PET-MAD-S 1.6 proposed the structures: it dropped the atom on up to ten spots of each face (or of one, where they're alike) and put it at 16 random places in the sheet, all within 3.4 Å of the defect's middle, and relaxed 15 ways through, of which 3 had their minima relaxed in DFT. The minima and tops given here were then relaxed in r²SCAN+rVV10, with every atom free and the cell fixed, the tops by a climbing elastic band. The atom was also dropped into the widest channel in r²SCAN+rVV10 itself. The path is the lowest over all those hops, which may be joined through copies by symmetry. Hops that looked far lower than the highest weren't climbed. No path was tried on which the atom stays behind in place of one of the sheet's, so a lower route may exist.", "lab_check": "The barriers are unchecked, as we found no measured one for a metal's passage through a known opening. Against related measurements, mostly on supported sheets or bulk crystals, r²SCAN+rVV10 missed two of our marks. Taking a top under the free atom's energy plus 0.3 eV as passable, it gave 4 of 5 reported outcomes (3 of them inferred with DFT's help), but not the only one that was blocked, Au at bilayer silica. For K on graphene it gave a binding 46% (0.46 eV) stronger, and a height just over 7% lower, than those on graphite, against marks of 25% and 7%. It met our marks on 6 bond lengths in graphene's holes (1.2% off on average; 4 are EXAFS fits of N-doped carbon powders) and on adatoms' sites and magnetism (5 of 6 right, but not Co's site).", "known_errors": "The search can miss a lower path or minimum. A second one, with other random starts and twice the effort, moved 5 of 58 random cases' barriers by over 0.1 eV: one down by 0.4 eV (53%), and four up by 8 to 14%. Another learned potential led DFT to a barrier over 0.1 eV lower in 2 of 27 (by 4 to 5%), and to such a deeper minimum in 1 of 28 (by 7% of its binding). Cells about twice as large moved 10 barriers by 0.05 eV on average (1.5% of their mean, but 45% of the smallest), and their binding energies by up to 7%, though the cases that depend most on the k-mesh weren't among them. In 4 cases VASP, on the same structures, differed by up to 0.02 eV in the barrier (at most 8%) and up to 0.13 eV in the binding energy (29% of that one).", "definitions": "A minimum counts if the guest has pulled none of the sheet's atoms from its place and lies within 4.2 Å of the defect's axis, or else only where no other was found. A landing is the lowest such one that an atom dropped from that side relaxed into, which can lie within the sheet, or at which the proposed paths stopped at over 1.8 Å from the middle on that side, if the way from there has the same top. A barrier is the path's top over that landing, so it leaves out the energy to get away again afterwards. The binding energy is the free atom's and the empty sheet's, less that of the deepest minimum that counts, which needn't lie on the path. A height is over the sheet's middle plane, as that lies about the atom. The solid metal is fcc Cu.", "doubts": ["Some of these results are doubtful; see the notes after them."], "empty_sheet": {"cell": "Pt16Se30", "unstrained_lattice_constant_A": 3.684, "faces_are_alike": true, "widest_straight_channel_radius_to_the_nuclei_A": 2.01, "cell_moment_muB": {"r²SCAN+rVV10": 0.0, "HSE06+rVV10": 0.0, "rev-vdW-DF2": 0.0, "RPBE": 0.0}, "highest_filled_and_lowest_empty_level_from_the_upper_vacuum_eV": {"r²SCAN+rVV10": [-5.62, -4.86], "HSE06+rVV10": [-5.77, -4.76]}, "about": "This is the lowest form that was found from starts near the plain cut. One whose atoms have hopped to other sites could be lower.", "largest_move_as_the_opening_relaxed_A": 0.13}, "free_atom_moment_muB": {"r²SCAN+rVV10": 1.0, "HSE06+rVV10": 1.0, "rev-vdW-DF2": 1.0, "RPBE": 1.0}, "outcome": "In r²SCAN+rVV10 the opening holds the atom 2.0 eV more tightly than the perfect sheet does, so getting away costs more than passing.", "energies": {"barrier_from_above_eV": {"r²SCAN+rVV10": 0.89, "HSE06+rVV10": 1.01, "rev-vdW-DF2": 0.99, "RPBE": 1.03}, "binding_energy_eV": {"r²SCAN+rVV10": 4.08, "HSE06+rVV10": 3.65, "rev-vdW-DF2": 3.48, "RPBE": 2.79}, "top_over_the_free_atom_eV": {"r²SCAN+rVV10": -3.19, "HSE06+rVV10": -2.65, "rev-vdW-DF2": -2.49, "RPBE": -1.75}, "deepest_minimum_over_the_solid_metal_eV": {"r²SCAN+rVV10": 0.06}, "top_over_the_solid_metal_eV": {"r²SCAN+rVV10": 0.95}, "deepest_minimum_over_an_adatom_on_the_perfect_sheet_eV": {"r²SCAN+rVV10": -1.96, "HSE06+rVV10": -1.94, "rev-vdW-DF2": -1.75, "RPBE": -1.59}, "top_over_an_adatom_on_the_perfect_sheet_eV": {"r²SCAN+rVV10": -1.07, "HSE06+rVV10": -0.93, "rev-vdW-DF2": -0.75, "RPBE": -0.56}}, "agreement": {"barrier_from_above": "The 4 functionals span 0.14 eV (16% of r²SCAN+rVV10's value), and agree on the sign.", "binding_energy": "The 4 functionals span 1.29 eV (32% of r²SCAN+rVV10's value), and agree on the sign.", "top_over_the_free_atom": "The 4 functionals span 1.44 eV (45% of r²SCAN+rVV10's value), and agree on the sign."}, "rates": {"about": "log₁₀ of the passages a second of an atom at the upper landing, by Arrhenius's law with an assumed, and not calculated, attempt frequency of 10¹³ per second. It leaves out getting away on the far side, and the atom's leaving by easier ways.", "at_100_C": {"r²SCAN+rVV10": 1.0, "HSE06+rVV10": -0.6, "rev-vdW-DF2": -0.4, "RPBE": -0.9, "spread_in_decades": 1.9}, "at_400_C": {"r²SCAN+rVV10": 6.3, "HSE06+rVV10": 5.4, "rev-vdW-DF2": 5.6, "RPBE": 5.3, "spread_in_decades": 1.0}}, "landing_from_above": {"height_A": 1.26, "nearest_neighbours_A": {"Pt": [2.44, 2.44, 2.47]}, "guest_hirshfeld_moment_muB": 0.09, "guest_bader_charge_e": 0.34, "largest_move_of_a_sheet_atom_A": 0.13, "cell_moment_muB": {"r²SCAN+rVV10": 1.0, "HSE06+rVV10": 1.0, "rev-vdW-DF2": 1.0, "RPBE": 1.0}, "highest_filled_and_lowest_empty_level_from_the_upper_vacuum_eV": {"r²SCAN+rVV10": [-5.11, -4.68], "HSE06+rVV10": [-5.46, -4.52]}}, "top_of_the_path": {"height_A": 0.6, "nearest_neighbours_A": {"Pt": [2.35, 2.35, 2.51], "Se": [2.46, 2.47]}, "guest_hirshfeld_moment_muB": 0.06, "guest_bader_charge_e": 0.36, "largest_move_of_a_sheet_atom_A": 0.42, "cell_moment_muB": {"r²SCAN+rVV10": 1.0, "HSE06+rVV10": 1.0, "rev-vdW-DF2": 1.0, "RPBE": 1.0}, "highest_filled_and_lowest_empty_level_from_the_upper_vacuum_eV": {"r²SCAN+rVV10": [-5.12, -4.68], "HSE06+rVV10": [-5.49, -4.56]}, "energy_of_bending_the_sheet_alone_eV": 0.75}, "path": {"about": "From above to below, in r²SCAN+rVV10, without the finer mesh. Energies count from the landing from above, and the images' include the smearing's entropy.", "steps": [{"minimum_eV": 0.0, "height_A": 1.26, "nearest_neighbours_A": {"Pt": [2.44, 2.44, 2.47]}}, {"hop": "climbed", "top_eV": 0.75, "images_height_A": [1.26, 1.4, 1.28, 0.6, 0.24, -0.42, -1.0, -1.26], "images_eV": [0.0, 0.45, 0.74, 0.75, 0.74, 0.59, 0.13, 0.0], "images_cell_moment_muB": [1.0, 1.0, 1.0, 1.0, 1.0, 1.0, 1.0, 1.0]}, {"minimum_eV": 0.0, "height_A": -1.26, "nearest_neighbours_A": {"Pt": [2.44, 2.44, 2.47]}}], "crosses_this_far_from_the_axis_A": 0.8, "higher_paths_tops_eV": [1.08, 1.08]}, "structures": {"about": "Cartesian positions in Å, from r²SCAN+rVV10, of the guest and of 24 of the sheet's atoms about its way.", "cell": [[14.737, 0.0, 0.0], [-7.368, 12.763, 0.0], [0.0, 0.0, 17.0]], "empty": ["Pt -0.85 1.48 0.00", "Pt -2.74 4.75 0.00", "Se -0.89 3.64 1.27", "Se -2.71 2.59 -1.27", "Pt 2.74 -4.75 0.00", "Pt 0.85 -1.48 0.00", "Se 2.71 -2.59 1.27", "Se 0.89 -3.64 -1.27", "Pt 2.72 1.57 -0.09", "Se 4.52 0.53 1.29", "Se 2.66 -0.51 -1.37", "Pt 0.90 4.73 -0.05", "Se 2.72 3.66 1.29", "Se 0.89 2.56 -1.37", "Pt 4.55 -1.58 -0.05", "Se 4.64 2.68 -1.32", "Se -4.64 -2.68 1.32", "Pt -4.55 1.58 0.05", "Se -2.66 0.51 1.37", "Se -4.52 -0.53 -1.29", "Pt -0.90 -4.73 0.05", "Pt -2.72 -1.57 0.09", "Se -0.89 -2.56 1.37", "Se -2.72 -3.66 -1.29"], "landing_from_above": ["Cu 0.88 0.51 1.24", "Pt -0.91 1.60 0.00", "Pt -2.75 4.77 -0.01", "Se -0.90 3.76 1.33", "Se -2.79 2.64 -1.33", "Pt 2.75 -4.77 -0.01", "Pt 0.93 -1.59 0.00", "Se 2.81 -2.66 1.33", "Se 0.89 -3.74 -1.33", "Pt 2.70 1.56 -0.05", "Se 4.53 0.51 1.31", "Se 2.71 -0.55 -1.36", "Pt 0.91 4.77 -0.03", "Se 2.71 3.67 1.31", "Se 0.88 2.62 -1.36", "Pt 4.59 -1.60 -0.03", "Se 4.61 2.66 -1.30", "Se -4.63 -2.68 1.33", "Pt -4.58 1.59 0.03", "Se -2.68 0.54 1.33", "Se -4.53 -0.52 -1.30", "Pt -0.91 -4.77 0.03", "Pt -2.72 -1.57 0.06", "Se -0.87 -2.59 1.33", "Se -2.72 -3.66 -1.30"], "top_of_the_path": ["Cu -0.64 -0.37 0.63", "Pt -1.01 1.87 0.01", "Pt -2.77 4.81 -0.02", "Se -0.91 3.92 1.40", "Se -2.87 2.73 -1.41", "Pt 2.78 -4.80 -0.02", "Pt 1.11 -1.81 0.01", "Se 2.94 -2.75 1.40", "Se 0.92 -3.85 -1.41", "Pt 2.69 1.55 -0.06", "Se 4.53 0.52 1.30", "Se 2.72 -0.59 -1.32", "Pt 0.92 4.81 -0.02", "Se 2.71 3.66 1.30", "Se 0.85 2.65 -1.32", "Pt 4.62 -1.61 -0.02", "Se 4.59 2.65 -1.33", "Se -4.69 -2.71 1.38", "Pt -4.61 1.61 -0.01", "Se -2.75 0.64 1.41", "Se -4.51 -0.54 -1.27", "Pt -0.91 -4.80 -0.01", "Pt -2.78 -1.60 0.16", "Se -0.83 -2.70 1.41", "Se -2.73 -3.64 -1.27"]}, "notes_on_the_results": {"doubts": ["The finer k-mesh moved r²SCAN+rVV10's barrier from 0.75 to 0.89 eV, so it probably depends on the cell's size too."]}, "run_times": ["relaxation with r²SCAN+rVV10 in our DFT code (3 atoms): 9 s on 8 vCPUs (AMD EPYC).", "starting structures, relaxed by the learned potential PET-MAD-S 1.6 (46 atoms): 24 s on 4 vCPUs (AMD EPYC).", "r²SCAN+rVV10 relaxations in our DFT code, with searches for lower electronic states, 23 runs (46 to 47 atoms): 107 to 277 s each on 16 vCPUs (AMD EPYC).", "a search for resting places and paths, by the learned potential PET-MAD-S 1.6 (47 atoms): 481 s on 8 vCPUs (Intel Xeon).", "r²SCAN+rVV10 climbing elastic band in our DFT code, with a search for lower electronic states at its top, 7 runs (47 atoms): 529 to 789 s each on 16 vCPUs (AMD EPYC).", "single points in our DFT code, with searches for lower electronic states, by r²SCAN+rVV10, rev-vdW-DF2, RPBE, 4 runs (1 to 47 atoms): 47 to 1,430 s each on 16 vCPUs (AMD EPYC).", "HSE06+rVV10 single point in our DFT code, started from r²SCAN+rVV10's, with searches for lower electronic states, 4 runs (1 to 47 atoms): 24 to 50 s each on one H200.", "single points in our DFT code, with searches for lower electronic states, by r²SCAN+rVV10 (46 atoms): 107 s on 16 vCPUs (AMD EPYC).", "r²SCAN+rVV10 relaxation of the solid metal in our DFT code (1 atoms): 9 s on 8 vCPUs (AMD EPYC)."]}